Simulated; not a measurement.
{"formula": "Mg(HSO4)2·H2O", "space_group": "P2_1/c", "property": "refractive index and optical absorption", "method": {"name": "r²SCAN+rVV10 by independent particles, moved to HSE06's gap, without excitons, local fields, phonons or spin–orbit coupling", "program": "dft", "known_error": "In our tests on 54 crystals with direct gaps over 1.2 eV, it missed the refractive index measured below the gap by 3% on average, while Abbe numbers were about a quarter too high, and absorption near the edge was often only half the measured."}, "notes": ["Local fields would lower the index and the absorption most for light polarised perpendicular to its layers. In our tests on four layered semiconductors, that index less the one within the layers was 0.2 to 0.6 too high, so a large birefringence may be half the real one, and a small one many times too small or of the wrong sign.", "The onsets share the error of HSE06's gap. In our tests on 19 crystals other than halides to which it gave over 6 eV, HSE06 missed the measured gap, mostly an edge of absorption, by 0.65 eV on average, and was usually too narrow.", "The remaining notes are on the crystal's structure and ground state.", "The gap in r²SCAN+rVV10 is typically 20 to 30% too narrow, by our tests."], "caution": "The crystal's structure or ground state is in some doubt; see the notes after the results.", "values": {"refractive_index_at_long_wavelengths": 1.56, "electronic_permittivity": 2.43, "refractive_index_at_589_nm": 1.57, "refractive_index_at_589_nm_by_polarisation": {"perpendicular to the ab plane": 1.54, "along a": 1.58, "along b": 1.58}, "birefringence_at_long_wavelengths": 0.036, "birefringence_at_589_nm": 0.037, "abbe_number": 93, "onset_of_direct_absorption_at_1_per_μm_eV": 9.22, "onset_above_band_gap_eV": 1.15, "onset_of_direct_absorption_at_10_per_μm_eV": 9.92, "direct_absorption_at_589_nm_per_μm": 0, "efficiency_of_an_ideal_solar_cell_0.5_μm_thick_by_direct_absorption_percent": 0.0}, "structure": {"cell": {"a": 8.505, "b": 4.923, "c": 15.893, "beta": 110.31}, "sites": [["Mg", "4e", 0.2425, 0.2467, 0.4896], ["H", "4e", 0.1548, 0.0647, 0.235], ["H", "4e", 0.1943, 0.6108, 0.2466], ["H", "4e", 0.3076, 0.718, 0.8265], ["H", "4e", 0.4172, 0.7351, 0.7256], ["S", "4e", 0.001, 0.7448, 0.3879], ["S", "4e", 0.4711, 0.7409, 0.6036], ["O", "4e", 0.0424, 0.0306, 0.4054], ["O", "4e", 0.0922, 0.2413, 0.2166], ["O", "4e", 0.1168, 0.1405, 0.0725], ["O", "4e", 0.1493, 0.5732, 0.4064], ["O", "4e", 0.2603, 0.7228, 0.7612], ["O", "4e", 0.3208, 0.5953, 0.0657], ["O", "4e", 0.3813, 0.1438, 0.4102], ["O", "4e", 0.4449, 0.0433, 0.0759], ["O", "4e", 0.4807, 0.2493, 0.7928]], "relaxed_in": "r²SCAN+rVV10", "starting_structure": "a measured one from the Crystallography Open Database"}, "ground_state": {"method": "r²SCAN+rVV10", "program": "dft", "energy_above_hull_meV_per_atom": 0, "magnetic_order": "none"}, "notes_on_the_results": {"notes": ["Every transition is moved up by 1.35 eV, which makes the least direct gap 8.08 eV, as in HSE06. That is also its band gap, to within 0.02 eV.", "The transition across r²SCAN+rVV10's least direct gap, at Γ, is weak: its Kane energy 2|p|²/m is 0.01 eV, as a mean over polarisations. That is summed over the 2 transitions within about 0.03 eV of the lowest. The first transition at that point whose mean Kane energy is 1 eV or more lies 1.41 eV higher.", "Direct absorption that is under 1 per μm, but can still matter in a thick piece, begins at the least direct gap of 8.08 eV.", "The polarisations' onsets lie close together: their spread, from where one reaches 1 per μm to where all do, is 0.06 eV.", "Up to 15 eV, the mean ε₂, smoothed by 0.1 eV, has a peak of 3.5 at 11.9 eV.", "The remaining notes are on the crystal's structure and ground state.", "Learned potentials relaxed some other structures of this formula and put them higher, and DFT didn't calculate them, so one may still be lower."]}, "run_times": {"this_property": ["HSE06 single point with band energies (64 atoms, 8 k-points, bands at 4 k-points): 35 s on 16 vCPUs (AMD EPYC).", "r²SCAN+rVV10 single point with independent-particle optics (64 atoms, 30 k-points, 331 bands, k·p interpolation between the k-points): 66 s on 16 vCPUs (AMD EPYC).", "r²SCAN+rVV10 single point with independent-particle optics (64 atoms, 30 k-points, 1 k-point for the optics, 119 empty bands): 36 s on 16 vCPUs (AMD EPYC).", "Together these used 37 vCPU-minutes."]}}